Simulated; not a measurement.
{"formula": "V2GaC", "space_group": "P6_3/mmc", "property": "vacancy", "of": {"defect": "V vacancy", "charge": 0}, "method": {"name": "r²SCAN supercell, relaxed in a fixed cell", "program": "dft", "known_error": "In 25 pure metals the vacancy's energy was 0.3 eV from the measured one on average and up to 1.1 eV off; no alloy or metallic compound was checked, and of magnetic compounds only two oxides, whose O vacancies were 0.3 and 0.9 eV too high."}, "notes": ["It is in a supercell of 96 atoms that repeats every 10.1 Å.", "In the compound the chemical potential of V is at most its element's, and wherever it is lower, the vacancy costs less by as much."], "structure": {"cell": {"a": 2.917, "c": 12.777}, "sites": [["V", "4f", "1/3", "2/3", 0.586], ["Ga", "2c", "1/3", "2/3", 0.25], ["C", "2a", 0, 0, 0]], "relaxed_in": "r²SCAN", "starting_structure": "a calculated one from the Materials Project"}, "values": {"formation_energy_with_its_atom_put_in_its_element_eV": 3.35, "the_same_with_no_atom_moved_eV": 3.64, "element_as": "bcc V (space group Im-3m)", "change_of_net_moment_muB": 0.0}, "ground_state": {"method": "r²SCAN", "program": "dft", "energy_above_hull_meV_per_atom": 0, "magnetic_order": "none"}, "notes_on_the_results": {"notes": ["Relaxing moves the nearest atoms: 3 C by under 0.01 Å on average.", "A learned potential (PET-OMat) gave DFT its first guess, and found no other low minimum by pushing the atoms around this vacancy."]}, "run_times": {"this_property": ["The learned potential PET-OMat, relaxations of a supercell with a vacancy (95 atoms, 1 defect position): 30 s on 16 vCPUs (Intel Xeon).", "r²SCAN relaxation in a fixed cell, 2 runs (3×3×3 k-mesh, 4 steps): 6.3 min (95 atoms) and 19 min (96 atoms) on 16 vCPUs.", "r²SCAN single point, 4 runs (95 atoms): from 3.2 min (3×3×3 k-mesh) to 8.2 min (3×3×3 k-mesh, spin-polarised) on 16 vCPUs, summing to 25 min.", "r²SCAN single point, 2 runs (8 atoms): 2 s (324 k-points) and 14 s (2,160 k-points) on 4 vCPUs.", "Together these used 14 vCPU-hours.", "Its runs, timed or not, include those on the perfect crystal, but not any shared ones behind its element's energy."]}}